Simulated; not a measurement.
{"formula": "RuI3Br", "space_group": "P2_1/m", "property": "effective masses", "method": {"name": "r²SCAN+rVV10 without spin–orbit coupling or phonons, as the bare bands' conductivity masses, averaged over each edge's carriers at 300 K", "program": "The DFT code and BoltzTraP2 26.3.1", "known_error": "We have no test on magnets, whose masses depend strongly on the functional."}, "notes": ["A carrier's mass is the harmonic mean over directions.", "The distance to the next band is the least at one k-point, among the states within 0.1 eV of the edge.", "The moments are held in their order, which a real crystal may have lost at 300 K. Another order, even of nearly the same energy, can halve or double a heavy mass.", "The remaining notes are on the crystal's structure and ground state.", "Without a U, the gap in r²SCAN+rVV10 of a compound with moments on an open d shell can be several times too narrow.", "With spin–orbit coupling a gap in r²SCAN+rVV10 is usually too narrow, so it needn't be nearer the real one than the gap without.", "The magnetic orders were compared without spin–orbit coupling, which is strong on Ru, and can change which is lowest.", "r²SCAN+rVV10 can choose the wrong magnetic order, or give one to a crystal that really has none."], "caution": "Some of these results are doubtful; see the notes after them.", "values": {"electron_mass_mₑ": 1.1, "electron_masses_by_direction_mₑ": {"along b": 0.81, "at 8° from [101]": 0.95, "at 5° from [10−1]": 2.1}, "electron_density_of_states_mass_mₑ": 1.8, "effective_density_of_conduction_states_at_300_K_per_cm3": 5.8e+19, "distance_to_the_next_conduction_band_of_its_spin_eV": 0.0, "hole_mass_mₑ": 2.0, "hole_masses_by_direction_mₑ": {"along b": 1.5, "at 22° from [10−1]": 1.9, "at 18° from [101]": 3.5}, "hole_density_of_states_mass_mₑ": 3.2, "effective_density_of_valence_states_at_300_K_per_cm3": 1.4e+20, "distance_to_the_next_valence_band_of_its_spin_eV": 0.0}, "structure": {"cell": {"a": 6.153, "b": 7.946, "c": 6.549, "beta": 93.3}, "sites": [["Ru", "2e", 0.0099, 0.25, 0.0105], ["I", "2e", 0.2855, 0.25, 0.3241], ["I", "4f", 0.2221, 0.0002, 0.8272], ["Br", "2e", 0.7411, 0.25, 0.7073]], "relaxed_in": "r²SCAN+rVV10", "starting_structure": "a calculated one from the Alexandria database"}, "ground_state": {"method": "r²SCAN+rVV10", "program": "dft", "energy_above_hull_meV_per_atom": 26, "magnetic_order": "antiferromagnetic"}, "notes_on_the_results": {"notes": ["Spin–orbit coupling, which is left out, takes much of r²SCAN+rVV10's gap, so the real masses may be far from these, and even several times lighter.", "The gap of these bands, 0.21 eV, is well under HSE06's, 0.68, so their edges may be other states than the real ones, or have other shapes.", "The magnetic cell is twice as large as the crystal's primitive cell. That folds the bands, so the next band can be the same one, brought from another wavevector.", "A check of the slopes at some points suggests that the interpolation makes the holes about 9% too heavy."]}, "run_times": {"this_property": ["r²SCAN+rVV10 single point with band energies, 6 runs (20 atoms, 144 k-points, spin-polarised): from 81 s (bands at 32 k-points) to 4.4 min (bands at 320 k-points) on 16 vCPUs (Intel Xeon), summing to 18 min.", "BoltzTraP2, band interpolation and Boltzmann transport (20 atoms, 24 bands, 724 irreducible k-points): 25 s on 4 vCPUs (AMD EPYC).", "Together these used 4.8 vCPU-hours."]}}